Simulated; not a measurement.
{"formula": "Pt2ZrIn", "space_group": "Pmmn", "property": "orbital make-up of the electronic states", "method": {"name": "r²SCAN, with Löwdin's projections of the states", "program": "our DFT code", "known_error": "In our tests on 61 crystals, our DFT code and VASP agreed within 0.05 eV on a centre and 1 point on a share nine times in ten, but another choice of orbitals often changes a share by 10 to 60% of itself, and typically moves a centre by 0.1 eV, or by 0.3 for an early metal's d and 0.7 for a metal's p."}, "notes": ["Our DFT code projects the states on free atoms' orbitals, made orthogonal by Löwdin's method, and our own script averages over energy, so counts and shares are approximate.", "A shell's centre is the mean energy of the middle 80% of its filled states, over all its element's atoms, and its marks are the means around their 10% and 90% points. Its count includes its share of the bonds, so a formally empty shell has one too.", "Energies are from the Fermi level, and states are counted down to −12 eV, or −17 for Zr 4d, In 5s and In 5p. A shell may have gaps between its marks, so its centre is a mean and needn't be a level. Weight in a distant band can pull a mark far out, and the centre too.", "Densities of states are of both spins, and are converged to about 5%, except beside narrow peaks and in dips. Those at the Fermi level are averaged over about 0.1 eV, so beside a steep edge they take in its tail.", "The rest of the states lies in shells that aren't named, such as most elements' outer s, or in no orbital, as between the atoms. Most metals' empty p shells aren't projected on, so their neighbours' counts and shares take in part of that weight.", "These states are calculated without spin–orbit coupling, which would split In 5p and Pt 5d."], "values": {"filled_shells": {"Pt 5d": {"electrons_per_atom": 9.0, "centre_eV": -3.8, "lower_mark_eV": -5.4, "upper_mark_eV": -2.1}, "Zr 4d": {"electrons_per_atom": 3.0, "centre_eV": -3.21, "lower_mark_eV": -6.3, "upper_mark_eV": -0.4}, "In 5s": {"electrons_per_atom": 1.1, "centre_eV": -6.81, "lower_mark_eV": -8.9, "upper_mark_eV": -1.9}, "In 5p": {"electrons_per_atom": 2.4, "centre_eV": -3.81, "lower_mark_eV": -6.7, "upper_mark_eV": -0.6}}, "states_at_the_fermi_level_per_eV_per_atom": 0.56, "mean_states_per_eV_per_atom_in_ranges_from_the_fermi_level": {"−1.5 to 0 eV": 0.43, "−0.3 to 0 eV": 0.49, "0 to 0.3 eV": 0.67, "0 to 1.5 eV": 0.49}, "shares_at_the_fermi_level_percent": {"Zr 4d": 39, "Pt 5d": 31, "In 5p": 19, "In 5s": 2, "the rest": 9}, "states_at_the_fermi_level_per_eV_per_atom_of_its_element": {"Pt 5d": 0.35, "Zr 4d": 0.88, "In 5s": 0.042, "In 5p": 0.43}}, "structure": {"origin_choice": 2, "cell": {"a": 4.891, "b": 5.917, "c": 4.937}, "sites": [["Pt", "4e", 0.25, 0.5016, 0.2005], ["Zr", "2a", 0.25, 0.25, 0.7058], ["In", "2b", 0.25, 0.75, 0.7104]], "relaxed_in": "r²SCAN", "starting_structure": "a calculated one from the Alexandria database"}, "ground_state": {"method": "r²SCAN", "program": "our DFT code", "energy_above_hull_meV_per_atom": 57, "magnetic_order": "none"}, "notes_on_the_results": {"notes": ["Within 1.5 eV of the Fermi level the density of states, per eV and atom and averaged over about 0.1 eV, is highest (0.71) at the upper end of that range. Within 1.5 eV of the Fermi level it is lowest (0.26) at +0.60 eV."]}, "run_times": {"this_property": ["Our DFT code, r²SCAN single point with density of states (8 atoms, 294 k-points, 2,002-point k-mesh for the density of states): 22 s on 16 vCPUs (Intel Xeon)."]}}